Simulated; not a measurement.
{"formula": "HgSnF6", "space_group": "R-3", "property": "refractive index and optical absorption", "method": {"name": "r²SCAN by independent particles, moved to HSE06's gap, without excitons, local fields, phonons or spin–orbit coupling", "program": "dft", "known_error": "In our tests on 54 crystals with direct gaps over 1.2 eV, it missed the refractive index measured below the gap by 3% on average, while Abbe numbers were about a quarter too high, and absorption near the edge was often only half the measured."}, "notes": ["If p, d or f levels of Hg form a band edge, spin–orbit coupling mixes them, which can brighten a weak or forbidden transition, though not one that parity forbids.", "The onsets rest on HSE06's gap, which is too narrow in such halides, and leave out excitons, which lower a real edge and so take back part of that error. In our tests on five, that gap lay from 1.5 eV under the measured edge of absorption to 0.3 above it.", "The remaining notes are on the crystal's structure and ground state.", "The gap of a halide in r²SCAN is typically 25 to 35% too narrow, by our tests.", "With spin–orbit coupling a gap in r²SCAN is usually too narrow, so it needn't be nearer the real one than the gap without."], "caution": "Some of these results are doubtful; see the notes after them.", "structure": {"cell": {"a": 5.256, "c": 15.248}, "sites": [["Hg", "3a", 0, 0, 0], ["Sn", "3b", 0, 0, 0.5], ["F", "18f", 0.0013, 0.3058, 0.4243]], "relaxed_in": "r²SCAN", "starting_structure": "a calculated one from the Materials Project"}, "values": {"refractive_index_at_long_wavelengths": 1.54, "electronic_permittivity": 2.37, "refractive_index_at_589_nm": 1.55, "refractive_index_at_589_nm_by_polarisation": {"across c": 1.55, "along c": 1.56}, "birefringence_at_long_wavelengths": 0.011, "birefringence_at_589_nm": 0.012, "abbe_number": 51, "onset_of_direct_absorption_at_1_per_μm_eV": 5.51, "onset_above_band_gap_eV": 1.01, "onset_of_direct_absorption_at_10_per_μm_eV": 6.13, "direct_absorption_at_589_nm_per_μm": 0, "efficiency_of_an_ideal_solar_cell_0.5_μm_thick_by_direct_absorption_percent": 0.0}, "ground_state": {"method": "r²SCAN", "program": "dft", "energy_above_hull_meV_per_atom": 0, "magnetic_order": "none"}, "notes_on_the_results": {"notes": ["Every transition is moved up by 1.34 eV, which makes the least direct gap 4.51 eV, as in HSE06. That is also its band gap.", "The transition across r²SCAN's least direct gap, at Γ, is forbidden or nearly so: its Kane energy 2|p|²/m is under 0.01 eV. The first transition at that point whose mean Kane energy is 1 eV or more lies 1.19 eV higher.", "Direct absorption that is under 1 per μm, but can still matter in a thick piece, begins at the least direct gap of 4.51 eV.", "The polarisations' onsets lie close together: their spread, from where one reaches 1 per μm to where all do, is 0.07 eV.", "Up to 12 eV, the mean ε₂, smoothed by 0.1 eV, has a peak of 2.3 at 8.4 eV.", "Spin–orbit coupling, which is left out, narrows the least direct gap by 0.14 eV, and may move the onsets by as much."]}, "run_times": {"this_property": ["HSE06 single point with band energies (8 atoms, 50 k-points, bands at 2 k-points): 9 s on 16 vCPUs (AMD EPYC).", "r²SCAN single point with independent-particle optics (8 atoms, 162 k-points, 81-point k-mesh for the optics, 64 bands, k·p interpolation between the k-points): 29 s on 4 vCPUs (AMD EPYC).", "r²SCAN single point with independent-particle optics (8 atoms, 162 k-points, 1 k-point for the optics, 14 empty bands): 8 s on 4 vCPUs (AMD EPYC).", "Together these used 4.9 vCPU-minutes."]}}